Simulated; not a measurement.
{"formula": "Sc3Fe2Ge7", "space_group": "Cmmm", "property": "electric field gradients and quadrupole couplings", "method": {"name": "r²SCAN", "program": "dft", "known_error": "In our tests on 74 crystals, none a known magnet or with a U, 83 quadrupole couplings lay typically 10% from the measured ones, but small ones can be far off, and in four salts with nearly degenerate d orbitals Fe's Mössbauer splittings were mostly 1.6 to 3 times too large."}, "notes": ["The gradients are for atoms at rest. Vzz is the tensor's principal value of largest size. A coupling is the size of eQVzz/h, for the isotope's tabulated quadrupole moment Q (Stone, IAEA, INDC(NDS)-0833, 2021). A site's number counts its element's sites in the structure's order.", "The gradients are those of the magnetic state, whose order, uneven filling of the orbitals or slight distortion can give a site a gradient or an asymmetry that the structure's symmetry forbids. Where it makes a site's atoms differ, the largest is given. An NQR line leaves out the hyperfine field of that order, which would split it.", "The remaining notes are on the crystal's structure and ground state.", "r²SCAN puts the magnetic metals Cr, Fe and Co too low in energy beside many of their compounds, so one that has been made can seem unstable, most of all where that element is among its competing phases.", "r²SCAN can give a metal moments that are too large, or that the real one lacks, and can choose the wrong order."], "caution": "Some of these results are doubtful; see the notes after them.", "values": {"sites": {"Sc1": {"Vzz_1e21_V_per_m2": -1.49, "asymmetry": 0.97, "isotope": "45Sc", "quadrupole_coupling_size_MHz": 7.92, "highest_NQR_line_MHz": 1.52}, "Sc2": {"Vzz_1e21_V_per_m2": 0.18, "asymmetry": 0.55, "Vzz_axis": "along a", "isotope": "45Sc", "quadrupole_coupling_size_MHz": 0.943, "highest_NQR_line_MHz": 0.196}, "Fe": {"Vzz_1e21_V_per_m2": -0.86, "asymmetry": 0.46}, "Ge1": {"Vzz_1e21_V_per_m2": 7.94, "asymmetry": 0.21, "isotope": "73Ge", "quadrupole_coupling_size_MHz": 37.6, "highest_NQR_line_MHz": 6.25}, "Ge2": {"Vzz_1e21_V_per_m2": 9.97, "asymmetry": 0.87, "isotope": "73Ge", "quadrupole_coupling_size_MHz": 47.3, "highest_NQR_line_MHz": 7.37}, "Ge3": {"Vzz_1e21_V_per_m2": 13.0, "asymmetry": 0.97, "isotope": "73Ge", "quadrupole_coupling_size_MHz": 61.8, "highest_NQR_line_MHz": 9.47}, "Ge4": {"Vzz_1e21_V_per_m2": 19.5, "asymmetry": 0.51, "isotope": "73Ge", "quadrupole_coupling_size_MHz": 92.3, "highest_NQR_line_MHz": 15.1}}}, "structure": {"cell": {"a": 4.182, "b": 24.356, "c": 4.007}, "sites": [["Sc", "2a", 0, 0, 0], ["Sc", "4j", 0, 0.316, 0.5], ["Fe", "4i", 0, 0.1285, 0], ["Ge", "2c", 0.5, 0, 0.5], ["Ge", "4i", 0, 0.2212, 0], ["Ge", "4i", 0, 0.4091, 0], ["Ge", "4j", 0, 0.0862, 0.5]], "relaxed_in": "r²SCAN", "starting_structure": "a calculated one from the Alexandria database"}, "ground_state": {"method": "r²SCAN", "program": "dft", "energy_above_hull_meV_per_atom": 143, "magnetic_order": "antiferromagnetic"}, "notes_on_the_results": {"notes": ["At Sc2, a coarser mesh of k-points changes the gradient by 7%.", "At Fe, Ge1, Ge2, Ge3 and Ge4, a coarser mesh of k-points may change the gradient by up to a quarter, or by 0.04 × 10²¹ V/m² where it is small.", "Where the asymmetry is near 1, Vzz's sign and axis say little.", "The remaining notes are on the crystal's structure and ground state.", "The crystal's relaxation began in space group P2/m with 12 atoms in the primitive cell, and ended within 0.03 Å of the higher symmetry of space group Cmmm."]}, "run_times": {"this_property": ["r²SCAN single point with electric field gradients, 2 runs (24 atoms, spin-polarised): 3.3 min (480 k-points) and 3.3 min (240 k-points) on 16 vCPUs."]}}